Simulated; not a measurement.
{"material": "amorphous SiO₂/largely crystalline HfO₂ with an oxide layer of 50% Nd and 50% P", "family": "dipole layers between amorphous silica and largely crystalline hafnia", "design": {"dopant": "Nd", "codopant": "P", "share": 50}, "added_cations_1e14_per_cm2": {"Nd": 3.63, "P": 3.63}, "method": "Learned potentials made this structure. NEP89 quenched the two films, and PET-MAD relaxed them, and then, with every mass set to 25 u, melted the middle of the stack at 5000 K, held it at 3200 K for 4.5 ps, cooled it to 1400 K in 9 ps and then to 100 K, and relaxed it. r²SCAN in our DFT code at 500 eV (PAW, Γ point, dipole correction) then relaxed it for up to 12 steps, towards 0.12 eV/Å. Atoms tagged 0 stayed where the potentials put them, and those tagged 2 moved as one body. The undoped stacks' and crystalline oxides' values were calculated beforehand in our DFT code, with the same PAW files. A threshold shift is the vacuum step of a blank, which is the same stack with a layer of HfO₂, less this stack's. The learned potential is poor for open 4f shells, so it melted La in place of Nd, and only the DFT relaxation tells the two apart. There Nd is trivalent, with its 4f electrons held in the core, so their levels are left out of the gap. In trials with P alone, no chain of bonds joined the silica to the hafnia in 3 of 16 cells. The shift of such a cell is that of two separate faces with the oxide between them, and not of a bonded gate stack.", "check_against_measurements": "This method missed its check: for six elements, differences between mean shifts were 0.32 V off, where 0.25 was allowed and predicting no change gives 0.44. That supports a large change's direction, and not its size. The other quantities are unchecked. No measured shift was compared for Nd. No measured shift was compared for P.", "limits": "There is no silicon channel, gate metal or fixed charge, and the layer was put at the interface by hand. The potentials have no explicit long-range electrostatics. PET-MAD's energies favour large dipoles more than r²SCAN's do, so it probably exaggerates differences between layers. The slab's free faces can set its gap. The melt's height is fixed by an assumed volume for each oxide, which the added thickness mostly repeats.", "note": "This is one small glass. Its step scatters from glass to glass by 0.6 to 1.2 V, depending on the layer, so only the mean of many is a prediction. A state's shares are as our DFT code divides it among the atoms, and another division would give other shares.", "caution": "Some of these results are doubtful; see the notes after them.", "zero_of_the_shifts": "The blank only adds HfO₂ to HfO₂, which should shift nothing, yet its vacuum step lies 0.26 ± 0.05 V from that of the stack with no layer, for an unknown cause. So the zero of these shifts is unsure by about that much, and those from the blank were mostly more negative than the measured ones.", "threshold_shift_of_all_cells_V": {"mean": -0.519, "standard_error": 0.081, "cells": 128, "mean_from_the_stack_with_no_layer": -0.254}, "r2SCAN": {"vacuum_step_hafnia_less_silica_eV": -0.065, "slab_gap_eV": 3.969, "highest_filled_state_shares": {"O": 0.95, "Si": 0.0, "Hf": 0.05, "P": 0.0, "Nd": 0.0}, "lowest_empty_state_shares": {"O": 0.59, "Si": 0.08, "Hf": 0.16, "P": 0.02, "Nd": 0.15}, "threshold_shift_V": -0.851, "largest_force_left_eV_per_angstrom": 0.073, "dopants": {"Nd": {"effective_coordination_number": 4.3, "oxygen_bond_angstrom": 2.32, "share_of_its_oxygens_on_Si": 0.24, "share_of_its_oxygens_on_Hf": 0.41}, "P": {"effective_coordination_number": 3.9, "oxygen_bond_angstrom": 1.541, "share_of_its_oxygens_on_Si": 0.12, "share_of_its_oxygens_on_Hf": 0.5}}, "Si_O_Si_bridges": 45, "oxygens_on_one_Si": 6, "O_O_bonds": 0}, "structure_from_the_learned_potentials": {"cell_angstrom": [10.5, 10.5, 30.0], "elements": "O O O O O O O O O O Si O O Si O Si O Si Si Si O O Si O Si Si O O O O O O O O O Si Si Si Si O O O O Si Si Si Si O O O O O O Si O Si Si Si O Si Si O O O Si O O O O O O O O O Hf O O Hf O O O O Hf Hf O Hf Hf O O O O O O O Hf Hf Hf O O O Hf O O O O Hf O O O O O Hf Hf O O O O Hf O O O Hf Hf O O Hf Hf O O O Hf O Hf O O Hf Hf O Hf O Hf O O O O O O O O O O O O O P O O P Nd Nd O Nd O O Nd O P P", "tags": "111111010110011001101100110001111110100000001100101011010100010101000000212212122222111121121111122112211112221212222211212122112222211111212211111111111111111111111111", "positions_angstrom": [[1.983, 6.332, 12.228], [4.574, 6.633, 13.174], [9.859, 9.755, 11.022], [1.269, 0.611, 10.04], [8.174, 7.21, 10.281], [10.138, 5.685, 10.931], [4.453, 9.65, 6.791], [10.456, 4.858, 13.259], [8.537, 1.467, 6.343], [1.459, 9.618, 12.762], [3.539, 5.824, 12.129], [7.376, 3.233, 5.03], [0.946, 4.693, 7.032], [3.089, 2.806, 12.83], [5.851, 0.166, 10.651], [6.876, 3.673, 8.953], [5.668, 2.308, 6.555], [6.328, 10.296, 12.164], [1.492, 2.184, 10.377], [7.638, 4.477, 6.071], [7.655, 4.63, 10.034], [6.972, 2.125, 9.419], [7.037, 1.801, 5.815], [3.736, 7.984, 8.85], [0.165, 3.216, 12.907], [10.448, 10.279, 9.585], [4.227, 7.091, 6.444], [0.634, 2.072, 6.623], [2.06, 8.692, 6.925], [9.471, 2.298, 13.492], [3.622, 4.317, 12.626], [4.02, 5.964, 10.581], [7.325, 0.971, 12.731], [0.309, 2.883, 11.304], [10.199, 7.586, 12.798], [10.15, 5.696, 7.055], [10.435, 9.294, 12.494], [1.544, 3.213, 7.361], [5.978, 0.838, 9.202], [6.539, 0.26, 5.438], [0.088, 8.867, 8.757], [5.784, 6.479, 8.42], [7.687, 3.846, 7.569], [4.573, 2.698, 7.681], [7.052, 7.652, 11.33], [4.78, 7.016, 9.592], [0.469, 8.68, 7.175], [9.09, 5.178, 5.93], [5.657, 7.901, 10.593], [5.279, 3.87, 8.595], [5.095, 9.935, 13.095], [10.352, 9.984, 6.399], [2.839, 2.248, 11.297], [8.592, 0.94, 13.746], [9.738, 0.863, 8.53], [0.363, 6.142, 12.282], [5.798, 6.813, 6.813], [8.837, 5.772, 9.967], [4.536, 1.378, 8.636], [9.944, 0.983, 6.929], [3.575, 8.362, 7.261], [7.361, 9.006, 12.103], [6.461, 5.6, 5.984], [1.604, 2.834, 13.535], [6.073, 9.755, 6.654], [4.009, 1.95, 13.811], [9.519, 5.755, 8.548], [6.605, 8.215, 6.502], [3.15, 3.108, 7.02], [6.627, 10.364, 8.07], [1.504, 2.949, 8.948], [10.481, 7.232, 6.658], [4.616, 1.316, 23.153], [2.564, 0.167, 21.261], [1.114, 8.037, 24.543], [1.111, 9.291, 22.959], [6.749, 1.663, 17.686], [6.363, 5.452, 23.442], [4.494, 5.701, 19.425], [1.116, 6.565, 23.155], [6.362, 4.077, 24.913], [8.11, 9.293, 22.96], [9.863, 5.454, 23.442], [4.616, 2.785, 24.544], [0.493, 3.002, 16.062], [1.3, 4.195, 20.839], [0.561, 9.249, 17.127], [8.267, 2.225, 20.525], [8.113, 6.568, 23.152], [9.468, 10.047, 13.601], [2.742, 7.949, 20.768], [1.117, 4.039, 22.963], [6.328, 5.219, 21.403], [2.93, 5.138, 21.446], [6.355, 1.48, 19.708], [1.201, 9.135, 20.769], [4.62, 4.118, 20.677], [2.865, 1.638, 24.97], [2.863, 4.078, 24.921], [4.171, 3.894, 16.563], [9.82, 1.274, 19.664], [9.859, 1.639, 24.97], [2.865, 6.889, 24.97], [8.157, 10.387, 19.121], [1.895, 1.93, 17.725], [7.785, 0.105, 17.052], [9.86, 5.112, 21.145], [6.363, 9.329, 24.918], [8.114, 1.321, 23.144], [4.614, 6.567, 23.151], [2.869, 3.453, 19.563], [9.861, 0.203, 23.443], [2.764, 1.354, 19.673], [6.362, 6.886, 24.969], [9.863, 6.889, 24.968], [4.62, 9.292, 22.958], [4.611, 4.04, 22.961], [2.863, 0.203, 23.442], [9.733, 7.975, 20.757], [1.145, 10.414, 19.128], [1.113, 1.316, 23.159], [4.59, 7.434, 20.235], [4.615, 8.037, 24.542], [9.865, 0.013, 21.236], [2.864, 9.33, 24.911], [8.114, 2.787, 24.539], [7.958, 9.196, 20.885], [6.526, 7.95, 20.514], [8.114, 4.045, 22.957], [6.368, 1.636, 24.967], [8.113, 8.037, 24.544], [9.862, 4.08, 24.914], [6.366, 0.2, 23.442], [0.861, 2.28, 20.412], [3.507, 9.679, 16.561], [10.075, 6.541, 19.408], [7.931, 4.214, 20.753], [6.35, 3.504, 19.646], [1.114, 2.788, 24.547], [9.99, 1.022, 17.472], [2.864, 5.45, 23.447], [9.858, 9.33, 24.915], [0.705, 7.986, 18.637], [1.15, 0.456, 15.832], [0.753, 7.936, 15.72], [6.587, 0.162, 21.268], [4.461, 0.332, 18.622], [6.084, 4.773, 14.067], [6.657, 7.16, 14.694], [6.006, 9.634, 16.996], [1.157, 5.417, 19.28], [6.924, 6.373, 12.358], [4.566, 2.007, 20.522], [4.44, 8.337, 18.448], [0.753, 1.676, 16.698], [9.414, 3.486, 18.483], [7.975, 0.977, 15.245], [4.585, 9.618, 17.632], [3.167, 10.208, 14.157], [5.898, 3.062, 15.691], [9.777, 5.742, 17.264], [9.203, 7.172, 15.288], [9.087, 8.97, 16.776], [7.729, 4.412, 16.697], [2.294, 4.388, 17.409], [8.207, 5.528, 19.037], [8.741, 4.653, 17.775], [6.056, 6.223, 13.681]]}, "structure_after_r2SCAN": {"cell_angstrom": [10.5, 10.5, 30.0], "elements": "O O O O O O O O O O Si O O Si O Si O Si Si Si O O Si O Si Si O O O O O O O O O Si Si Si Si O O O O Si Si Si Si O O O O O O Si O Si Si Si O Si Si O O O Si O O O O O O O O O Hf O O Hf O O O O Hf Hf O Hf Hf O O O O O O O Hf Hf Hf O O O Hf O O O O Hf O O O O O Hf Hf O O O O Hf O O O Hf Hf O O Hf Hf O O O Hf O Hf O O Hf Hf O Hf O Hf O O O O O O O O O O O O O P O O P Nd Nd O Nd O O Nd O P P", "tags": "111111010110011001101100110001111110100000001100101011010100010101000000212212122222111121121111122112211112221212222211212122112222211111212211111111111111111111111111", "positions_angstrom": [[1.902, 6.452, 12.137], [4.494, 6.677, 13.046], [9.784, 9.773, 10.992], [1.26, 0.598, 10.038], [8.129, 7.249, 10.241], [10.058, 5.7, 10.938], [4.453, 9.65, 6.791], [10.505, 4.847, 13.216], [8.537, 1.467, 6.343], [1.356, 9.648, 12.732], [3.43, 5.873, 12.054], [7.376, 3.233, 5.03], [0.946, 4.693, 7.032], [3.022, 2.844, 12.8], [5.774, 0.1, 10.595], [6.876, 3.673, 8.953], [5.668, 2.308, 6.555], [6.217, 10.299, 12.131], [1.483, 2.174, 10.368], [7.638, 4.477, 6.071], [7.625, 4.654, 10.02], [6.971, 2.123, 9.422], [7.037, 1.801, 5.815], [3.736, 7.984, 8.85], [0.124, 3.204, 12.871], [10.433, 10.278, 9.584], [4.227, 7.091, 6.444], [0.634, 2.072, 6.623], [2.06, 8.692, 6.925], [9.383, 2.306, 13.367], [3.407, 4.385, 12.603], [3.946, 5.924, 10.509], [7.254, 0.999, 12.532], [0.306, 2.896, 11.262], [10.089, 7.609, 12.763], [10.15, 5.696, 7.055], [10.337, 9.319, 12.476], [1.544, 3.213, 7.361], [5.978, 0.838, 9.202], [6.539, 0.26, 5.438], [0.088, 8.867, 8.757], [5.784, 6.479, 8.42], [7.687, 3.846, 7.569], [4.573, 2.698, 7.681], [7.006, 7.657, 11.31], [4.751, 6.989, 9.578], [0.469, 8.68, 7.175], [9.09, 5.178, 5.93], [5.598, 7.869, 10.597], [5.279, 3.87, 8.595], [4.978, 10.01, 13.072], [10.352, 9.984, 6.399], [2.84, 2.244, 11.276], [8.457, 0.987, 13.614], [9.738, 0.863, 8.53], [0.305, 6.172, 12.268], [5.798, 6.813, 6.813], [8.794, 5.804, 9.949], [4.536, 1.378, 8.636], [9.944, 0.983, 6.929], [3.575, 8.362, 7.261], [7.25, 8.996, 12.131], [6.461, 5.6, 5.984], [1.541, 2.713, 13.494], [6.073, 9.755, 6.654], [3.981, 2.044, 13.791], [9.519, 5.755, 8.548], [6.605, 8.215, 6.502], [3.15, 3.108, 7.02], [6.627, 10.364, 8.07], [1.504, 2.949, 8.948], [10.481, 7.232, 6.658], [4.182, 1.511, 22.834], [2.139, 0.368, 20.96], [0.68, 8.232, 24.223], [0.677, 9.486, 22.64], [6.342, 1.795, 17.387], [5.929, 5.647, 23.123], [4.062, 5.887, 19.119], [0.682, 6.76, 22.836], [5.928, 4.273, 24.593], [7.676, 9.488, 22.64], [9.429, 5.649, 23.123], [4.182, 2.98, 24.225], [0.141, 3.238, 15.817], [0.879, 4.414, 20.52], [0.255, 9.464, 16.896], [7.84, 2.418, 20.232], [7.679, 6.763, 22.833], [9.324, 10.068, 13.541], [2.314, 8.144, 20.519], [0.683, 4.234, 22.643], [5.898, 5.428, 21.077], [2.51, 5.358, 21.123], [5.936, 1.669, 19.421], [0.776, 9.32, 20.462], [4.203, 4.307, 20.362], [2.431, 1.833, 24.651], [2.429, 4.274, 24.602], [3.787, 4.119, 16.274], [9.396, 1.482, 19.388], [9.425, 1.834, 24.65], [2.431, 7.084, 24.651], [7.764, 10.557, 18.828], [1.549, 2.151, 17.436], [7.366, 0.198, 16.809], [9.434, 5.331, 20.828], [5.929, 9.524, 24.598], [7.68, 1.516, 22.825], [4.18, 6.762, 22.832], [2.453, 3.653, 19.281], [9.427, 0.398, 23.124], [2.348, 1.546, 19.386], [5.928, 7.082, 24.65], [9.429, 7.084, 24.649], [4.186, 9.487, 22.638], [4.177, 4.235, 22.642], [2.429, 0.398, 23.123], [9.287, 8.157, 20.477], [0.781, 10.615, 18.818], [0.679, 1.511, 22.84], [4.159, 7.561, 20.046], [4.181, 8.232, 24.223], [9.458, 0.212, 20.928], [2.43, 9.525, 24.592], [7.68, 2.982, 24.219], [7.535, 9.367, 20.586], [6.084, 8.156, 20.246], [7.68, 4.24, 22.637], [5.934, 1.831, 24.648], [7.679, 8.232, 24.224], [9.428, 4.276, 24.594], [5.932, 0.395, 23.122], [0.435, 2.496, 20.087], [3.07, 9.775, 16.338], [9.647, 6.741, 19.118], [7.513, 4.415, 20.431], [5.935, 3.693, 19.338], [0.68, 2.984, 24.227], [9.625, 1.28, 17.214], [2.43, 5.646, 23.128], [9.424, 9.525, 24.596], [0.296, 8.215, 18.43], [0.793, 0.68, 15.571], [0.504, 8.117, 15.557], [6.165, 0.356, 20.956], [4.033, 0.522, 18.314], [5.922, 4.759, 13.889], [6.484, 7.15, 14.627], [5.564, 9.767, 16.729], [0.734, 5.627, 18.951], [6.904, 6.371, 12.323], [4.154, 2.201, 20.217], [4.028, 8.522, 18.268], [0.383, 1.892, 16.437], [8.941, 3.761, 18.269], [7.721, 1.064, 15.044], [4.164, 9.758, 17.41], [3.004, 10.376, 14.064], [5.535, 3.185, 15.555], [9.307, 5.961, 16.958], [8.926, 7.42, 15.085], [8.763, 9.16, 16.531], [7.27, 4.572, 16.453], [1.906, 4.53, 17.159], [7.728, 5.801, 18.735], [8.266, 4.895, 17.51], [5.941, 6.218, 13.585]]}, "notes_on_the_results": {"known_limit": "Where our DFT code holds a lanthanide's 4f shell in the core, it uses pslibrary's PAW files with an added f projector. That projector was set by agreement with VASP, so a repeat in VASP isn't wholly independent. "}, "run_times": ["melt and quench of 2 cells with the learned potential PET-MAD, 64 runs (168 atoms): 2,090 to 5,038 s each on 4 vCPUs (AMD EPYC, Intel Xeon).", "r²SCAN relaxation in our DFT code, 128 runs (168 atoms): 156 to 801 s each on 16 vCPUs (AMD EPYC, Intel Xeon).", "HSE06 single point in our DFT code, 4 runs (168 atoms): 459 to 855 s each on 16 vCPUs (AMD EPYC, Intel Xeon)."]}